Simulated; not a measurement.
{"formula": "SrMnGaP", "space_group": "P4/nmm", "property": "Bader charges", "method": {"name": "r²SCAN+rVV10, with Bader's analysis of the density", "program": "our DFT code", "known_error": "In our tests on over 100 crystals, our DFT code's and VASP's mean charges of an element differed by 0.01 e in the median, and by about 0.3 e at most, in perchlorates, where our DFT code's match a calculation with all the electrons."}, "notes": ["A Bader charge is not an oxidation state: in a salt it's usually smaller, and in an alloy it also counts how the atoms share the space.", "Our own script averages the atoms' charges, and gives any maximum of the density on a bond between two like atoms of a non-metal or metalloid to those atoms.", "Electrons between the atoms, as in an electride, count as an atom's unless the density has a maximum there.", "The remaining notes are on the crystal's structure and ground state.", "r²SCAN+rVV10 can give a metal moments that are too large, or that the real one lacks, and can choose the wrong order."], "structure": {"origin_choice": 2, "cell": {"a": 3.901, "c": 11.581}, "sites": [["Sr", "2c", 0.25, 0.25, 0.2569], ["Mn", "2a", 0.75, 0.25, 0], ["Ga", "2b", 0.75, 0.25, 0.5], ["P", "2c", 0.25, 0.25, 0.8762]], "relaxed_in": "r²SCAN+rVV10", "starting_structure": "a calculated one from the Alexandria database"}, "values": {"mean_charges_e": {"Sr": 1.37, "Mn": 0.74, "Ga": -0.52, "P": -1.58}, "mean_basin_volumes_Å3": {"Sr": 20.1, "Mn": 12.4, "Ga": 28.5, "P": 27.2}}, "ground_state": {"method": "r²SCAN+rVV10", "program": "our DFT code", "energy_above_hull_meV_per_atom": 124, "magnetic_order": "antiferromagnetic"}, "run_times": {"this_property": ["Our DFT code, r²SCAN+rVV10 single point with Bader charges (8 atoms, 486 k-points, spin-polarised): 20 s on 16 vCPUs (AMD EPYC)."]}}